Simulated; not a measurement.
{"formula": "BaSr3O4", "space_group": "Cmmm", "property": "point defect", "of": {"defect": "interstitial Ba"}, "method": {"name": "r²SCAN supercell at one k-point, searched from several starting structures in PBEsol, relaxed in VASP, given its energies by single points in our DFT code, corrected for its size, and set against HSE06's band edges", "program": "VASP 6.6.1 for the supercells' structures, with our DFT code for their energies, our DFT code for the band edges and the permittivity, and pydefect 0.10.1 for the correction", "known_error": "This sort of defect wasn't checked systematically, but donors' levels deeper than 0.1 eV were 0.4 eV from measured ones on average, and anion vacancies' 0.6 eV; formation energies were 0.5 eV off for Schottky and Frenkel pairs, nearly all in halides, and a like calculation of neutral oxygen vacancies was 0.8 eV off. All those tests but the oxygen vacancies' had VASP's energies for the supercells, and not our DFT code's. The cells weren't relaxed again in our DFT code, which would usually change the energies only slightly."}, "notes": ["Charges from +2 to 0 were calculated, in a supercell of 48 atoms whose images lie 9.8 Å apart. There, at one mean-value k-point, away from Γ, VASP relaxed 16 defect structures with PBEsol, and then, with r²SCAN, the best at each charge that the defect held. A relaxation stops, often at its first step in the second functional, once it is predicted to gain under 4 meV more in the first or 8 meV in the second, and that gain is counted. One that runs out of steps may have up to 50 meV left. The size correction (after Kumagai and Oba) uses a static permittivity of 23 to 25 by axis.", "Only its likeliest places were calculated, so a lower one may have been missed. Only the nearest neighbours are listed, so longer bonds may be left out. HSE06 often makes so wide a gap too narrow, by a few tenths of an eV or, in the widest, by over 2 eV, so levels may lie further from one edge or both than is given, and one just inside the true gap may be missed. The edges' error also passes into the formation energies of charged states, and of those with a shallow or localised carrier.", "The remaining notes are on the crystal's structure and ground state.", "The gap in r²SCAN is typically 20 to 30% too narrow, by our tests."], "caution": "Some of these results are doubtful; see the notes after them.", "values": {"host_band_gap_eV": 4.17, "stable_charges": null, "transition_levels": [{"charges": "+2/+1", "above_valence_band_eV": null, "below_conduction_band_eV": null}], "formation_energy_with_fermi_level_at_valence_band_top_eV": {"+2": -1.9, "+1": null}, "formation_energy_with_fermi_level_in_mid_gap_eV": 2.27, "growth_for_these_energies": {"favours_the_defect": "most", "chemical_potentials_from_elements_at_0_K_eV": {"Ba": -0.06}, "in_equilibrium_with": ["the phases into which the crystal would decompose, in its place", "solid BaO from the Materials Project", "solid Ba₂O from our own calculations"]}, "opposite_growth": {"chemical_potentials_from_elements_at_0_K_eV": {"Ba": -4.42}, "in_equilibrium_with": ["the phases into which the crystal would decompose, in its place", "O₂ gas at 1000 K and 1 bar", "solid BaO from the Materials Project"], "adds_to_formation_energy_eV": 4.36}}, "structure": {"cell": {"a": 7.45, "b": 10.521, "c": 3.715}, "sites": [["Ba", "2a", 0, 0, 0], ["Sr", "2b", 0.5, 0, 0], ["Sr", "4f", 0.25, 0.25, 0.5], ["O", "4h", 0.261, 0, 0.5], ["O", "4i", 0, 0.255, 0]], "relaxed_in": "r²SCAN", "starting_structure": "a calculated one from the Alexandria database"}, "ground_state": {"method": "r²SCAN", "program": "our DFT code", "energy_above_hull_meV_per_atom": 26, "magnetic_order": "none"}, "notes_on_the_results": {"notes": ["Aligned by the mean electrostatic potential, HSE06's valence-band top lies 0.75 eV below r²SCAN's, and its conduction-band bottom 0.30 eV above r²SCAN's, whose gap is 3.12 eV with the supercell's settings. Unless it is said below, a deep level stays put while those edges move, so its depth changes by that edge's shift.", "The formation energies and levels are from single points in our DFT code with r²SCAN, at the same k-point, on the structures that VASP relaxed: the perfect cell's and the defect's at charges of +2, +1 and 0. The elements' energies are our DFT code's too, as the chemical potentials are. The structures, the spins, the orbitals that decide which states count and the trapped electron's binding are VASP's. So are r²SCAN's own gap and band edges above.", "The level (+2/+1) isn't settled: at a charge of +1, the search for a trapped electron found only one that has at most a quarter of its orbital on any one atom, and whose depth this method can't give. Such a carrier can still be a small polaron that one atom shares with its neighbours. By r²SCAN or r²SCAN+rVV10, with the self-interaction taken out, most that we examined had over two thirds of their orbital on seven atoms. It isn't clear whether one of its orbitals shifts with a band edge from r²SCAN to HSE06, which leaves its acceptor level unsettled.", "At a charge of +2, it has 3 O at 2.48 Å and 1 Sr at 2.94 Å, and one Sr atom has moved 2.3 Å away from it. At a charge of 0, it has 3 O at 2.46 to 2.54 Å and 1 Sr at 2.85 Å, and one Sr atom has moved 2.3 Å away from it.", "These energies put the crystal 26 meV per atom above its competing phases of other formulas, which is within the functional's error, so it is taken as level with them, which narrows the chemical potentials' range or fixes them. From its element at 0 K, whatever else that would form, it costs 0.06 eV less.", "No run was made at a negative charge, since the search stops where PBEsol shows no level of the defect's own for more electrons, so such a state isn't ruled out. At charges of +2 and 0, six of the structures began with this Ba exchanged with a nearby Sr. Low-lying results were relaxed at neighbouring charges too. The promising ones were relaxed with r²SCAN too, and were to count only where they lay over 0.05 eV below the best other structure. In VASP's runs with r²SCAN, those led to a lower structure than the rest of the search did, by 0.84 eV at +2 and 0.86 eV at 0. At +2 and 0 this Ba has taken the place of one Sr, and lies 0.58 to 0.62 Å from that site. So the defect is there really Ba on Sr's site, with an interstitial Sr 2.85 to 2.94 Å away. At +2 that Sr has 4 O at 2.27 to 2.30 Å. No barrier between the forms was calculated, so a higher one may persist, with other levels. The distortions that might trap a carrier at +2 were sought only on the Ba and the atoms nearest it, which needn't include the displaced Sr. Once this Ba has the site of one Sr, and that atom lies about 4.1 Å away or more, the two are taken as separate defects, and aren't counted here. Those may together cost less.", "Where this defect's charge is +2, an atom has left its site, or a carrier lies some way off, so the defect has no clear centre. The size correction's point charge is then put at whichever of several places, among the defect's parts, makes the correction largest. One point charge describes so extended a defect only roughly, so that energy and its levels are less sure.", "These further numbers aren't settled. A state at a charge of +1 isn't counted, since a carrier might trap itself more deeply. If it is counted, then by r²SCAN's own states, at +2, +1 and 0, (+2/+1) lies 0.52 eV below the conduction-band bottom, and (+1/0) lies 0.13 eV below the conduction-band bottom. At a charge of +1 the search for a trapped electron found one that is bound by 0.71 eV, but only 20% of it lies on its leading atom. The distortion that traps the electron costs 0.67 eV, so that its light would peak at 2.79 eV.", "Whether a charge more negative than +1 is stable isn't known, since that turns on an energy that this method can't give.", "These numbers aren't settled, and are only for information. The charges that came out stable are +2 and 0. With the Fermi level at the valence-band top, the formation energy came out at 2.22 eV or less at a charge of +1 and 5.79 eV at 0. A bound isn't a run's energy, but that of the next charge with a weakly bound carrier added. Counted from the valence-band top, the runs put the level (+2/0) at 3.85 eV.", "O₂ is taken as no richer than at 1000 K and 1 bar, and all else is at 0 K. With the Fermi level less than 0.95 eV above the valence-band top its energy is below zero, so it would form until it had pushed the Fermi level back.", "The remaining notes are on the crystal's structure and ground state.", "Learned potentials relaxed some other structures of this formula and put them higher, and DFT didn't calculate them, so one may still be lower."]}, "run_times": {"this_property": ["Our DFT code, r²SCAN single point (8 atoms, 54 k-points): 6 s on 4 vCPUs (AMD EPYC).", "Our DFT code, HSE06 single point with band energies (8 atoms, 45 k-points, bands at 3 k-points): 23 s on 16 vCPUs (AMD EPYC).", "Our DFT code, r²SCAN single point with band energies (8 atoms, 128 k-points, bands at 4 k-points): 5 s on 4 vCPUs (AMD EPYC).", "Our DFT code, r²SCAN DFPT Γ-point phonons, permittivity and Born charges with their ground state (8 atoms, 54 k-points, further k-points of its own for the field's response): 15 s on 16 vCPUs (AMD EPYC).", "pydefect, finite-size charge corrections, 25 runs: 2 to 7 s each on 4 vCPUs, summing to 77 s.", "Our DFT code, r²SCAN single point, 4 runs (1 k-point): from 18 s (49 atoms, charged cell) to 39 s (49 atoms, spin-polarised, charged cell) on 4 vCPUs (Intel Xeon), summing to 1.8 min.", "Its runs, timed or not, include those on the perfect crystal, and any on an element, but not those behind its hull of competing phases."]}}